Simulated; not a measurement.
{"material": "amorphous Al₀.₆Y₀.₄O₁.₅ on GaAs", "family": "amorphous insulators on silicon, germanium and other cubic channels", "design": {"channel": "GaAs", "host": "Al", "guest": "Y", "share": 0.4, "nitrogen": 0}, "what": "one periodic stack of amorphous Al₀.₆Y₀.₄O₁.₅ and GaAs(001), with two interfaces", "formula": "Al35Ga48Y23As40O99", "method": "A stack is periodic, with two abrupt interfaces on GaAs(001), and has no native oxide, interlayer, hydrogen or fixed charge. Both of the channel's faces end in Ga. The insulator has just enough extra anions to take the electrons of the faces' cut bonds. The insulator was melted and quenched between the faces by the learned potential PET-MAD, with every mass set to 25 u, under restraints that keep the channel whole, its back bonds free of anions, the anions apart and the film unpolarised. Then r²SCAN relaxed it for up to about eight steps at one k-point, with the channel's inner planes held, and lined up the two sides by the potentials at their atoms. The insulator's edges are medians over 6 cells of the glass alone, which PET-MAD quenched and r²SCAN relaxed. They are from PBE0 with 1/ε∞ of exact exchange, in one snapshot of PET-MAD's zero-point and 300 K vibrations. The channel's edges are HSE06's at r²SCAN's lattice, with the valence edge raised as spin–orbit coupling raises r²SCAN's. The code is our DFT code, but for the channel's lattice and spin–orbit shift and the glass's ε∞, which are VASP's.", "check_against_measurements": {"summary": "This method failed its check, against internal photoemission from one group on 12 channels and photoemission from seven groups on silicon. Between channels, a change in the insulator's conduction edge over the channel's valence edge was 0.68 eV off (root mean square), where 0.5 was allowed and predicting no change gives 0.70. A change of insulator was 0.69 eV off for electrons, against 0.64, and 0.87 for holes, against 0.92. Without silica, both were about twice as far off as predicting no change. Against internal photoemission, the conduction edges of insulators other than silica lay 0.5 eV too low on silicon, on average, and 0.5 eV too high on germanium. Barriers for holes were 0.7 eV too high on average, and Al₂O₃'s and HfO₂'s on silicon 0.9 to 2.3 eV too high. Nine of the alloy channels weren't compared, SiGe among them. The channel's gap, which the barrier for electrons subtracts, is unchecked, as are the density, the permittivity and the bonds.", "properties": {}}, "caveats": ["The potential feels no long-range field, and it sets where the ions near the interface end up, and so the interface's dipole. Melting eight pairs again in r²SCAN moved their mean barriers by up to 0.7 eV, and the standard errors leave that out.", "A stack has a gap if r²SCAN gives it over 0.3 eV at its one k-point. The others are averaged in, and the mean is unsound if they are the majority.", "By our own rule, a cell is partly crystallised if its cations' strongest Bragg peak is over half a perfect crystal's. Glassy ones have 0.15 to 0.4 of it, and some lie between.", "The hybrid's gaps of these glasses can miss those of real films by about 2 eV either way. Silica's is 9.9 eV against a measured 8.9 (Afanas'ev and Stesmans, 2000)."], "against_photoemission": "This very pair wasn't compared. In the check's Al₂O₃ on GaAs, the insulator's conduction edge over the channel's valence edge is 0.12 eV below one group's measured value, and the barrier for holes is 1.19 eV above what follows from that group's gap of the insulator. This design may miss by another amount.", "this_stack": {"electron_barrier_ev": 2.234, "hole_barrier_ev": 3.17, "r2scan_gap_at_one_k_point_ev": 1.706}, "mean_of_all_stacks": {"electron_barrier_ev": 2.099, "hole_barrier_ev": 3.305, "percent_with_a_gap": 100.0}, "partly_crystallised": false, "strongest_bragg_peak_of_the_cations": 0.142, "mean_atom_of_the_channel_faces": {"bonds_to_insulator_anions": 2.062, "bonds_to_insulator_cations": 0.188, "bonds_along_the_face": 0.0, "share_with_under_four_bonds": 0.062}, "largest_force_left_ev_angstrom": 0.099, "quench_ps": 13.8, "structure_from_learned_potential": {"lattice_angstrom": [[11.336, 0.0, 0.0], [0.0, 11.336, 0.0], [0.0, 0.0, 32.326]], "sites_fractional": [["Ga", 0.9904, 0.0562, 0.4395], ["Ga", 0.2315, 0.2268, 0.4439], ["Ga", 0.0402, 0.5541, 0.4284], ["Ga", 0.2405, 0.7553, 0.436], ["Ga", 0.5311, 0.0268, 0.4395], ["Ga", 0.7171, 0.26, 0.4535], ["Ga", 0.5066, 0.5105, 0.4323], ["Ga", 0.7216, 0.7232, 0.4469], ["As", 0.1332, 0.3799, 0.3982], ["As", 0.3746, 0.1239, 0.3977], ["As", 0.1164, 0.8953, 0.3972], ["As", 0.372, 0.6355, 0.3935], ["As", 0.6276, 0.3734, 0.3943], ["As", 0.86, 0.153, 0.394], ["As", 0.6305, 0.8724, 0.3981], ["As", 0.8652, 0.6319, 0.3975], ["Ga", 0.0008, 0.2543, 0.3514], ["Ga", 0.2519, 0.0005, 0.3513], ["Ga", 0.0001, 0.7598, 0.3524], ["Ga", 0.2523, 0.502, 0.3505], ["Ga", 0.499, 0.2503, 0.3514], ["Ga", 0.7569, 0.0035, 0.3527], ["Ga", 0.5041, 0.7561, 0.351], ["Ga", 0.7502, 0.4986, 0.3506], ["As", 0.125, 0.125, 0.3069], ["As", 0.375, 0.375, 0.3069], ["As", 0.125, 0.625, 0.3069], ["As", 0.375, 0.875, 0.3069], ["As", 0.625, 0.125, 0.3069], ["As", 0.875, 0.375, 0.3069], ["As", 0.625, 0.625, 0.3069], ["As", 0.875, 0.875, 0.3069], ["Ga", 0.0, 0.0, 0.263], ["Ga", 0.25, 0.25, 0.263], ["Ga", 0.0, 0.5, 0.263], ["Ga", 0.25, 0.75, 0.263], ["Ga", 0.5, 0.0, 0.263], ["Ga", 0.75, 0.25, 0.263], ["Ga", 0.5, 0.5, 0.263], ["Ga", 0.75, 0.75, 0.263], ["As", 0.125, 0.375, 0.2192], ["As", 0.375, 0.125, 0.2192], ["As", 0.125, 0.875, 0.2192], ["As", 0.375, 0.625, 0.2192], ["As", 0.625, 0.375, 0.2192], ["As", 0.875, 0.125, 0.2192], ["As", 0.625, 0.875, 0.2192], ["As", 0.875, 0.625, 0.2192], ["Ga", 0.0, 0.25, 0.1753], ["Ga", 0.25, 0.0, 0.1753], ["Ga", 0.0, 0.75, 0.1753], ["Ga", 0.25, 0.5, 0.1753], ["Ga", 0.5, 0.25, 0.1753], ["Ga", 0.75, 0.0, 0.1753], ["Ga", 0.5, 0.75, 0.1753], ["Ga", 0.75, 0.5, 0.1753], ["As", 0.125, 0.125, 0.1315], ["As", 0.375, 0.375, 0.1315], ["As", 0.125, 0.625, 0.1315], ["As", 0.375, 0.875, 0.1315], ["As", 0.625, 0.125, 0.1315], ["As", 0.875, 0.375, 0.1315], ["As", 0.625, 0.625, 0.1315], ["As", 0.875, 0.875, 0.1315], ["Ga", 0.0007, 0.9995, 0.0884], ["Ga", 0.2463, 0.2577, 0.0876], ["Ga", 0.0061, 0.4967, 0.0875], ["Ga", 0.2604, 0.7422, 0.0864], ["Ga", 0.5004, 0.9988, 0.0867], ["Ga", 0.7545, 0.2478, 0.0875], ["Ga", 0.5012, 0.4985, 0.0863], ["Ga", 0.7496, 0.754, 0.0863], ["As", 0.1332, 0.3859, 0.0395], ["As", 0.378, 0.1358, 0.0462], ["As", 0.1376, 0.8802, 0.0467], ["As", 0.3818, 0.6169, 0.0389], ["As", 0.64, 0.378, 0.0415], ["As", 0.8774, 0.1235, 0.0433], ["As", 0.6237, 0.878, 0.0394], ["As", 0.8931, 0.6343, 0.0459], ["Ga", 0.0233, 0.2332, 0.0034], ["Ga", 0.2386, 0.0259, 0.0041], ["Ga", 0.0029, 0.7777, 0.002], ["Ga", 0.2698, 0.4894, 0.9848], ["Ga", 0.4996, 0.2615, 0.0019], ["Ga", 0.7696, 0.9876, 0.9975], ["Ga", 0.532, 0.7238, 0.9958], ["Ga", 0.7607, 0.5253, 0.0034], ["O", 0.1797, 0.0465, 0.618], ["O", 0.2382, 0.8662, 0.7322], ["O", 0.1211, 0.954, 0.5515], ["O", 0.0576, 0.4106, 0.5638], ["Al", 0.695, 0.4969, 0.6474], ["Al", 0.4158, 0.0725, 0.9343], ["Y", 0.1226, 0.1919, 0.9144], ["O", 0.0519, 0.4644, 0.793], ["Al", 0.7476, 0.6133, 0.9256], ["Y", 0.4305, 0.3888, 0.6101], ["O", 0.837, 0.248, 0.7221], ["Y", 0.5002, 0.3736, 0.7257], ["O", 0.3732, 0.4144, 0.6794], ["O", 0.3306, 0.1873, 0.9128], ["O", 0.1991, 0.5439, 0.7322], ["Al", 0.2386, 0.9331, 0.5867], ["O", 0.0225, 0.181, 0.6601], ["O", 0.7778, 0.7633, 0.5864], ["Y", 0.7551, 0.5386, 0.7494], ["O", 0.5717, 0.2056, 0.7014], ["O", 0.8719, 0.8637, 0.9867], ["O", 0.9229, 0.9706, 0.4822], ["Y", 0.9985, 0.2713, 0.5207], ["Al", 0.6883, 0.403, 0.8638], ["O", 0.2878, 0.5598, 0.6166], ["Y", 0.0644, 0.9165, 0.7554], ["O", 0.4122, 0.4038, 0.7888], ["Al", 0.0381, 0.0267, 0.593], ["O", 0.5719, 0.8155, 0.7569], ["O", 0.942, 0.5259, 0.7166], ["Al", 0.0193, 0.7562, 0.6056], ["O", 0.2453, 0.3346, 0.6081], ["O", 0.8423, 0.5073, 0.9506], ["O", 0.1814, 0.8366, 0.8674], ["O", 0.3861, 0.7627, 0.8746], ["Y", 0.0669, 0.8473, 0.5012], ["O", 0.7308, 0.864, 0.6592], ["O", 0.4403, 0.7817, 0.6262], ["O", 0.5135, 0.9699, 0.4938], ["O", 0.7209, 0.1051, 0.8407], ["Y", 0.5844, 0.7299, 0.5855], ["O", 0.8376, 0.3083, 0.4884], ["Al", 0.0769, 0.6163, 0.8085], ["O", 0.9382, 0.6107, 0.8321], ["Al", 0.8165, 0.1725, 0.5804], ["O", 0.1158, 0.471, 0.6623], ["O", 0.2726, 0.842, 0.484], ["O", 0.6999, 0.1564, 0.5448], ["O", 0.5564, 0.5506, 0.75], ["O", 0.4141, 0.3837, 0.9745], ["O", 0.6134, 0.6244, 0.6431], ["O", 0.7433, 0.7099, 0.7176], ["Al", 0.3057, 0.7119, 0.6322], ["O", 0.4681, 0.7407, 0.5258], ["O", 0.7202, 0.99, 0.7716], ["Al", 0.4455, 0.5592, 0.7884], ["O", 0.6547, 0.5324, 0.893], ["O", 0.7736, 0.4353, 0.8174], ["Y", 0.3922, 0.9721, 0.7521], ["Al", 0.3515, 0.3327, 0.9287], ["O", 0.4796, 0.2951, 0.5529], ["O", 0.1317, 0.1266, 0.9799], ["O", 0.4452, 0.1619, 0.6288], ["O", 0.2038, 0.2827, 0.8502], ["O", 0.8065, 0.7302, 0.8967], ["O", 0.5693, 0.5451, 0.554], ["Y", 0.2119, 0.2047, 0.6566], ["Al", 0.9197, 0.4729, 0.5839], ["O", 0.3188, 0.9694, 0.9571], ["O", 0.6713, 0.1007, 0.4561], ["Al", 0.9305, 0.424, 0.8294], ["O", 0.4561, 0.7379, 0.9476], ["O", 0.1074, 0.7292, 0.7741], ["O", 0.995, 0.1015, 0.75], ["Al", 0.6199, 0.0215, 0.8125], ["Al", 0.155, 0.4662, 0.6049], ["O", 0.987, 0.7459, 0.5489], ["O", 0.3527, 0.8954, 0.8143], ["O", 0.4852, 0.0176, 0.8908], ["Y", 0.4098, 0.2643, 0.8366], ["O", 0.4941, 0.961, 0.693], ["Y", 0.9101, 0.896, 0.9207], ["Al", 0.4456, 0.9024, 0.8581], ["Al", 0.8966, 0.3819, 0.9235], ["Y", 0.1819, 0.4715, 0.883], ["O", 0.0416, 0.0276, 0.8963], ["O", 0.121, 0.0234, 0.8102], ["O", 0.8286, 0.5425, 0.5462], ["O", 0.8885, 0.8681, 0.7314], ["O", 0.4883, 0.0993, 0.7995], ["O", 0.0947, 0.3054, 0.7307], ["Al", 0.0707, 0.458, 0.7371], ["O", 0.203, 0.3673, 0.9412], ["O", 0.3427, 0.6774, 0.7812], ["O", 0.8486, 0.3243, 0.5774], ["Al", 0.7452, 0.8414, 0.7561], ["Al", 0.7758, 0.9204, 0.6106], ["Y", 0.8251, 0.1545, 0.7828], ["O", 0.0644, 0.7851, 0.9492], ["O", 0.7511, 0.7392, 0.8016], ["Al", 0.0786, 0.9416, 0.8532], ["Y", 0.7263, 0.2441, 0.6679], ["O", 0.0916, 0.1648, 0.4668], ["O", 0.7712, 0.7716, 0.4991], ["Al", 0.5105, 0.6024, 0.5086], ["O", 0.9622, 0.7213, 0.6601], ["O", 0.772, 0.0928, 0.6239], ["Y", 0.1127, 0.2168, 0.795], ["O", 0.7759, 0.3186, 0.899], ["Al", 0.4442, 0.337, 0.5015], ["O", 0.9442, 0.9116, 0.6104], ["Al", 0.2804, 0.7586, 0.8306], ["Y", 0.516, 0.0959, 0.5704], ["Y", 0.561, 0.777, 0.6864], ["O", 0.5872, 0.8814, 0.8368], ["O", 0.6511, 0.9406, 0.573], ["O", 0.8507, 0.4929, 0.6362], ["O", 0.5751, 0.299, 0.8628], ["O", 0.6658, 0.6354, 0.973], ["Y", 0.6704, 0.1525, 0.9026], ["O", 0.3798, 0.4252, 0.886], ["Y", 0.4694, 0.6002, 0.8987], ["Al", 0.9836, 0.2086, 0.7102], ["O", 0.3708, 0.9536, 0.56], ["Al", 0.4012, 0.8749, 0.5133], ["O", 0.6354, 0.3742, 0.6194], ["O", 0.5924, 0.3303, 0.4842], ["O", 0.3026, 0.6768, 0.6862], ["O", 0.6043, 0.6165, 0.4635], ["Al", 0.8459, 0.7911, 0.6862], ["O", 0.946, 0.2672, 0.8171], ["O", 0.97, 0.2744, 0.9511], ["O", 0.3322, 0.1338, 0.709], ["Al", 0.9759, 0.5601, 0.6622], ["O", 0.7694, 0.0269, 0.9416], ["O", 0.6851, 0.4305, 0.6976], ["O", 0.1869, 0.7947, 0.6096], ["O", 0.2004, 0.6191, 0.8416], ["Al", 0.5918, 0.7513, 0.8068], ["O", 0.0316, 0.5882, 0.6059], ["O", 0.2632, 0.5895, 0.9369], ["Al", 0.2397, 0.7053, 0.7397], ["Al", 0.2599, 0.5221, 0.6807], ["O", 0.9545, 0.1236, 0.5625], ["O", 0.9418, 0.8647, 0.846], ["Y", 0.2545, 0.7881, 0.9304], ["O", 0.1116, 0.668, 0.4591], ["O", 0.4242, 0.4899, 0.4849], ["Al", 0.8394, 0.6974, 0.5427], ["Y", 0.73, 0.9819, 0.5074], ["O", 0.3191, 0.2636, 0.4876], ["O", 0.5302, 0.16, 0.9575], ["Al", 0.4645, 0.1082, 0.68], ["Al", 0.8563, 0.7359, 0.844], ["O", 0.9892, 0.4235, 0.8817], ["Y", 0.6864, 0.3822, 0.5431], ["O", 0.5267, 0.626, 0.8291]]}, "structure_after_r2scan": {"lattice_angstrom": [[11.336, 0.0, 0.0], [0.0, 11.336, 0.0], [0.0, 0.0, 32.326]], "sites_fractional": [["Ga", 0.9883, 0.0437, 0.4389], ["Ga", 0.2248, 0.2204, 0.4436], ["Ga", 0.034, 0.5441, 0.428], ["Ga", 0.2347, 0.7476, 0.4361], ["Ga", 0.5234, 0.0194, 0.44], ["Ga", 0.7114, 0.2493, 0.4535], ["Ga", 0.5009, 0.5036, 0.4307], ["Ga", 0.718, 0.7161, 0.446], ["As", 0.1302, 0.3747, 0.3972], ["As", 0.3709, 0.1205, 0.3977], ["As", 0.1145, 0.8898, 0.3968], ["As", 0.3685, 0.632, 0.3931], ["As", 0.6249, 0.3681, 0.3943], ["As", 0.8589, 0.1468, 0.3941], ["As", 0.6267, 0.8684, 0.3982], ["As", 0.8624, 0.6269, 0.3965], ["Ga", 0.9978, 0.2507, 0.3515], ["Ga", 0.2497, 0.998, 0.3512], ["Ga", 0.9977, 0.7561, 0.3523], ["Ga", 0.2498, 0.4995, 0.3502], ["Ga", 0.4959, 0.2469, 0.3513], ["Ga", 0.7537, 0.0006, 0.353], ["Ga", 0.5017, 0.7534, 0.3509], ["Ga", 0.7469, 0.4949, 0.3504], ["As", 0.125, 0.125, 0.3069], ["As", 0.375, 0.375, 0.3069], ["As", 0.125, 0.625, 0.3069], ["As", 0.375, 0.875, 0.3069], ["As", 0.625, 0.125, 0.3069], ["As", 0.875, 0.375, 0.3069], ["As", 0.625, 0.625, 0.3069], ["As", 0.875, 0.875, 0.3069], ["Ga", 0.0, 0.0, 0.263], ["Ga", 0.25, 0.25, 0.263], ["Ga", 0.0, 0.5, 0.263], ["Ga", 0.25, 0.75, 0.263], ["Ga", 0.5, 0.0, 0.263], ["Ga", 0.75, 0.25, 0.263], ["Ga", 0.5, 0.5, 0.263], ["Ga", 0.75, 0.75, 0.263], ["As", 0.125, 0.375, 0.2192], ["As", 0.375, 0.125, 0.2192], ["As", 0.125, 0.875, 0.2192], ["As", 0.375, 0.625, 0.2192], ["As", 0.625, 0.375, 0.2192], ["As", 0.875, 0.125, 0.2192], ["As", 0.625, 0.875, 0.2192], ["As", 0.875, 0.625, 0.2192], ["Ga", 0.0, 0.25, 0.1753], ["Ga", 0.25, 0.0, 0.1753], ["Ga", 0.0, 0.75, 0.1753], ["Ga", 0.25, 0.5, 0.1753], ["Ga", 0.5, 0.25, 0.1753], ["Ga", 0.75, 0.0, 0.1753], ["Ga", 0.5, 0.75, 0.1753], ["Ga", 0.75, 0.5, 0.1753], ["As", 0.125, 0.125, 0.1315], ["As", 0.375, 0.375, 0.1315], ["As", 0.125, 0.625, 0.1315], ["As", 0.375, 0.875, 0.1315], ["As", 0.625, 0.125, 0.1315], ["As", 0.875, 0.375, 0.1315], ["As", 0.625, 0.625, 0.1315], ["As", 0.875, 0.875, 0.1315], ["Ga", 0.9998, 0.999, 0.0884], ["Ga", 0.2468, 0.2562, 0.0876], ["Ga", 0.0056, 0.4961, 0.0877], ["Ga", 0.2606, 0.7405, 0.0867], ["Ga", 0.5006, 0.9973, 0.0867], ["Ga", 0.7532, 0.2473, 0.0874], ["Ga", 0.5002, 0.4974, 0.0859], ["Ga", 0.7484, 0.7534, 0.0862], ["As", 0.1293, 0.3807, 0.0396], ["As", 0.3739, 0.1298, 0.0462], ["As", 0.1333, 0.8745, 0.0473], ["As", 0.3762, 0.6117, 0.0386], ["As", 0.6341, 0.3719, 0.0408], ["As", 0.8729, 0.1195, 0.0434], ["As", 0.6191, 0.8728, 0.0391], ["As", 0.8881, 0.6292, 0.046], ["Ga", 0.0185, 0.2273, 0.0036], ["Ga", 0.2326, 0.0185, 0.0046], ["Ga", 0.9971, 0.7716, 0.0027], ["Ga", 0.2612, 0.4779, 0.9843], ["Ga", 0.4923, 0.2542, 0.0009], ["Ga", 0.7652, 0.9817, 0.9976], ["Ga", 0.5256, 0.7164, 0.9954], ["Ga", 0.7551, 0.5183, 0.0039], ["O", 0.1641, 0.0246, 0.6189], ["O", 0.2226, 0.8467, 0.7321], ["O", 0.1107, 0.934, 0.5517], ["O", 0.0461, 0.3899, 0.5646], ["Al", 0.6799, 0.4785, 0.6474], ["Al", 0.4048, 0.0602, 0.934], ["Y", 0.1107, 0.1773, 0.9144], ["O", 0.0351, 0.4465, 0.793], ["Al", 0.7343, 0.5999, 0.9257], ["Y", 0.4157, 0.357, 0.6123], ["O", 0.8194, 0.2294, 0.723], ["Y", 0.4868, 0.3536, 0.7267], ["O", 0.3594, 0.3946, 0.681], ["O", 0.319, 0.1744, 0.9128], ["O", 0.1844, 0.5238, 0.7325], ["Al", 0.2273, 0.913, 0.5874], ["O", 0.0034, 0.163, 0.661], ["O", 0.7657, 0.7436, 0.5859], ["Y", 0.7402, 0.5204, 0.7494], ["O", 0.5571, 0.1869, 0.7006], ["O", 0.8681, 0.8593, 0.9879], ["O", 0.9174, 0.9594, 0.4814], ["Y", 0.9908, 0.2523, 0.5208], ["Al", 0.6721, 0.3884, 0.8646], ["O", 0.2726, 0.5377, 0.618], ["Y", 0.0483, 0.8975, 0.7547], ["O", 0.3961, 0.3845, 0.7895], ["Al", 0.0251, 0.0046, 0.5923], ["O", 0.5555, 0.7958, 0.7563], ["O", 0.9266, 0.506, 0.7167], ["Al", 0.0063, 0.7355, 0.6057], ["O", 0.2289, 0.3115, 0.6101], ["O", 0.8306, 0.4946, 0.9508], ["O", 0.1669, 0.8217, 0.8678], ["O", 0.3705, 0.7473, 0.8747], ["Y", 0.0552, 0.8295, 0.5011], ["O", 0.7155, 0.8439, 0.6583], ["O", 0.4247, 0.7615, 0.6259], ["O", 0.5011, 0.9646, 0.4944], ["O", 0.7038, 0.0873, 0.8405], ["Y", 0.5723, 0.7133, 0.5853], ["O", 0.8313, 0.2917, 0.4892], ["Al", 0.0592, 0.5986, 0.8081], ["O", 0.9205, 0.5943, 0.8313], ["Al", 0.8056, 0.1547, 0.5807], ["O", 0.1003, 0.4505, 0.6633], ["O", 0.2635, 0.8312, 0.4844], ["O", 0.6897, 0.1404, 0.5446], ["O", 0.5423, 0.53, 0.7515], ["O", 0.4055, 0.3749, 0.9735], ["O", 0.5987, 0.6059, 0.6429], ["O", 0.7273, 0.6909, 0.7174], ["Al", 0.2912, 0.6907, 0.6325], ["O", 0.4627, 0.7306, 0.5241], ["O", 0.703, 0.9713, 0.7714], ["Al", 0.4294, 0.54, 0.789], ["O", 0.6392, 0.5173, 0.8945], ["O", 0.757, 0.4188, 0.8183], ["Y", 0.3767, 0.9528, 0.7511], ["Al", 0.34, 0.3198, 0.9283], ["O", 0.4702, 0.283, 0.5524], ["O", 0.1255, 0.1193, 0.9809], ["O", 0.4348, 0.1462, 0.6277], ["O", 0.186, 0.2649, 0.8513], ["O", 0.7934, 0.7161, 0.8966], ["O", 0.5682, 0.5363, 0.5513], ["Y", 0.192, 0.182, 0.6578], ["Al", 0.9075, 0.4537, 0.5841], ["O", 0.309, 0.9579, 0.9578], ["O", 0.6652, 0.0899, 0.456], ["Al", 0.914, 0.4065, 0.8293], ["O", 0.4488, 0.7268, 0.9473], ["O", 0.0903, 0.7097, 0.7733], ["O", 0.978, 0.0824, 0.7504], ["Al", 0.603, 0.0039, 0.8122], ["Al", 0.1409, 0.4447, 0.606], ["O", 0.9767, 0.7266, 0.5491], ["O", 0.3358, 0.8777, 0.8139], ["O", 0.47, 0.0024, 0.8903], ["Y", 0.3946, 0.2463, 0.8373], ["O", 0.4785, 0.9424, 0.692], ["Y", 0.8982, 0.881, 0.9207], ["Al", 0.4287, 0.8871, 0.8575], ["Al", 0.8833, 0.368, 0.9236], ["Y", 0.1673, 0.4554, 0.8828], ["O", 0.0285, 0.0129, 0.8962], ["O", 0.107, 0.0055, 0.8096], ["O", 0.8202, 0.5242, 0.5459], ["O", 0.8716, 0.8494, 0.731], ["O", 0.4718, 0.0824, 0.7994], ["O", 0.0783, 0.2855, 0.7316], ["Al", 0.0556, 0.4387, 0.737], ["O", 0.1924, 0.3549, 0.9416], ["O", 0.3264, 0.6584, 0.7817], ["O", 0.8365, 0.3059, 0.5788], ["Al", 0.7279, 0.823, 0.7556], ["Al", 0.7633, 0.9012, 0.61], ["Y", 0.8094, 0.1343, 0.783], ["O", 0.0551, 0.7735, 0.9496], ["O", 0.7343, 0.7236, 0.8018], ["Al", 0.0643, 0.926, 0.8529], ["Y", 0.713, 0.2262, 0.6675], ["O", 0.0867, 0.155, 0.4662], ["O", 0.7683, 0.759, 0.4985], ["Al", 0.5077, 0.5936, 0.5065], ["O", 0.9478, 0.7017, 0.6604], ["O", 0.7583, 0.0742, 0.6236], ["Y", 0.0961, 0.1981, 0.7956], ["O", 0.7611, 0.3049, 0.8999], ["Al", 0.4379, 0.3284, 0.5009], ["O", 0.9307, 0.8913, 0.6103], ["Al", 0.2641, 0.7416, 0.8308], ["Y", 0.5073, 0.078, 0.5688], ["Y", 0.5443, 0.7579, 0.6855], ["O", 0.5694, 0.864, 0.8362], ["O", 0.6417, 0.9235, 0.5718], ["O", 0.8355, 0.4748, 0.6363], ["O", 0.5599, 0.2836, 0.8635], ["O", 0.6599, 0.6281, 0.9742], ["Y", 0.6582, 0.1373, 0.9023], ["O", 0.3649, 0.4105, 0.8851], ["Y", 0.4534, 0.586, 0.8991], ["Al", 0.9659, 0.1903, 0.7111], ["O", 0.3597, 0.9367, 0.5608], ["Al", 0.392, 0.8638, 0.5133], ["O", 0.621, 0.3561, 0.6193], ["O", 0.5861, 0.3176, 0.4842], ["O", 0.288, 0.6569, 0.6866], ["O", 0.599, 0.6101, 0.461], ["Al", 0.8301, 0.7717, 0.6857], ["O", 0.929, 0.2493, 0.8174], ["O", 0.9606, 0.2637, 0.9515], ["O", 0.3178, 0.1133, 0.708], ["Al", 0.961, 0.5406, 0.6624], ["O", 0.7602, 0.0146, 0.9413], ["O", 0.6694, 0.4124, 0.6977], ["O", 0.1728, 0.7743, 0.61], ["O", 0.1818, 0.6037, 0.8417], ["Al", 0.5746, 0.7334, 0.8064], ["O", 0.0179, 0.5675, 0.6065], ["O", 0.2551, 0.5774, 0.9368], ["Al", 0.224, 0.6853, 0.7396], ["Al", 0.2456, 0.5017, 0.6809], ["O", 0.9422, 0.1034, 0.5624], ["O", 0.9275, 0.8494, 0.8454], ["Y", 0.2438, 0.7766, 0.9307], ["O", 0.1061, 0.6583, 0.458], ["O", 0.4207, 0.481, 0.4829], ["Al", 0.8289, 0.6791, 0.5425], ["Y", 0.7248, 0.9705, 0.5068], ["O", 0.311, 0.2573, 0.4874], ["O", 0.5191, 0.1492, 0.9569], ["Al", 0.4506, 0.0899, 0.6789], ["Al", 0.841, 0.7208, 0.8436], ["O", 0.974, 0.4085, 0.8814], ["Y", 0.6753, 0.3667, 0.5441], ["O", 0.5099, 0.6089, 0.8296]]}, "definitions": "The barrier for holes is the channel's valence edge less the insulator's, and that for electrons is the insulator's conduction edge less the channel's. By our own rule, the glass's valence edge passes over one filled level for every 20 anions, which in oxides usually puts it 0.2 to 0.7 eV under the highest, and with nitrogen can put it further. Its conduction edge passes over up to as many empty levels that are spread over fewer than ten atoms.", "run_times": ["r²SCAN and HSE06 on the channel's crystal in our DFT code (8 atoms): 46 s on 16 vCPUs (Intel Xeon).", "melt, quench and vibrations of the glass with PET-MAD, 6 runs (110 atoms): 780 to 2,327 s each on 4 vCPUs (AMD EPYC, Intel Xeon).", "r²SCAN relaxation of the glass in our DFT code, 6 runs (110 atoms): 88 to 298 s each on 16 vCPUs (AMD EPYC, Intel Xeon).", "levels of the glass in our DFT code, once with HSE06 and twice with dielectric-dependent PBE0, 6 runs (110 atoms): 151 to 569 s each on 16 vCPUs (AMD EPYC).", "melt and quench of the insulator on the channel with PET-MAD, 10 runs (245 atoms): 569 to 1,278 s each on 16 vCPUs (AMD EPYC, Intel Xeon).", "r²SCAN relaxation of the stack in our DFT code, 10 runs (245 atoms): 190 to 806 s each on 16 vCPUs (AMD EPYC, Intel Xeon)."]}